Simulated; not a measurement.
{"formula": "Ag3NbS4", "space_group": "P-43m", "property": "point defect", "of": {"defect": "Ti on Nb's site"}, "method": {"name": "r²SCAN+rVV10 supercell at one k-point, searched from several starting structures in PBEsol, corrected for its size, and set against HSE06's band edges", "program": "VASP 6.6.1, with our DFT code for the band edges and the permittivity, and pydefect 0.10.1 for the correction", "known_error": "Twenty-four acceptors' levels were 0.26 eV from measured ones on average, and mostly too deep; formation energies were 0.5 eV off for Schottky and Frenkel pairs, nearly all in halides, and a like calculation of neutral oxygen vacancies was 0.8 eV off."}, "notes": ["Charges from +3 to −1 were calculated, in a supercell of 48 atoms whose images lie 10.4 Å apart. There, at one mean-value k-point, away from Γ, VASP relaxed 15 defect structures with PBEsol, and then, with r²SCAN+rVV10, the best at each charge that the defect held. A relaxation stops, often at its first step in the second functional, once it is predicted to gain under 4 meV more in the first or 8 meV in the second, and that gain is counted. One that runs out of steps may have up to 50 meV left. The size correction (after Kumagai and Oba) uses a static permittivity of 5.2.", "Where Ti has a partly filled d or f shell, its levels are less sure, since r²SCAN misplaces such a shell.", "The remaining notes are on the crystal's structure and ground state.", "r²SCAN+rVV10 puts Cu's and Ag's filled d levels too high, so such a compound's gap is typically 0.6 to 1.1 eV too narrow, and can close."], "caution": "Some of these results are doubtful; see the notes after them.", "structure": {"cell": {"a": 5.988}, "sites": [["Ag", "3c", 0, 0.5, 0.5], ["Nb", "1b", 0.5, 0.5, 0.5], ["S", "4e", 0.2741, 0.2741, 0.2741]], "relaxed_in": "r²SCAN+rVV10", "starting_structure": "a calculated one, made by putting other elements into a structure from the Materials Project or the Crystallography Open Database and relaxing it with the learned potential PET-OMat"}, "values": {"host_band_gap_eV": 2.56, "stable_charges": [0, -1], "further_charges_may_be_stable": true, "transition_levels": [{"charges": "0/-1", "above_valence_band_eV": 0.38, "below_conduction_band_eV": 2.18, "kind": "probably a shallow acceptor"}], "formation_energy_with_fermi_level_at_valence_band_top_eV": {"0": 0.97, "-1": 1.34}, "formation_energy_with_fermi_level_in_mid_gap_eV": 0.07, "growth_for_these_energies": {"favours_the_defect": "most", "chemical_potentials_from_elements_at_0_K_eV": {"Ti": -4.35, "Nb": -3.65}, "in_equilibrium_with": ["the phases into which the crystal would decompose, in its place", "solid Ag₂S from the Materials Project", "solid AgNbS₃ (structure by analogy)", "solid TiS₂ from the Materials Project", "solid TiS₃ from the Materials Project"]}, "unpaired_electrons": {"0": 1, "-1": 0}}, "ground_state": {"method": "r²SCAN+rVV10", "program": "our DFT code", "energy_above_hull_meV_per_atom": 41, "magnetic_order": "none"}, "notes_on_the_results": {"notes": ["Aligned by the mean electrostatic potential, HSE06's valence-band top lies 0.41 eV below r²SCAN+rVV10's, and its conduction-band bottom 0.31 eV above r²SCAN+rVV10's, whose gap is 1.84 eV with the supercell's settings. Unless it is said below, a deep level stays put while those edges move, so its depth changes by that edge's shift.", "At a charge of +1 and 0 the hole has a wide orbital made of the band's own states, so that hole's energy is counted from the valence-band top, and moves with it from r²SCAN to HSE06.", "At a charge of −1, it has 4 S at 2.33 Å, where Nb had 4 S at 2.34 Å. At a charge of 0, with one unpaired electron, it has 4 S at 2.32 Å, where Nb had 4 S at 2.34 Å. At a charge of +1, with two unpaired electrons, it has 4 S at 2.30 Å, where Nb had 4 S at 2.34 Å.", "These energies put the crystal 41 meV per atom above its competing phases of other formulas, so it is taken as level with them, which narrows the chemical potentials' range or fixes them.", "The following capture's numbers are only for information, and aren't settled, since a carrier has a wide orbital, which so small a cell confines. At a charge of 0 the defect can capture an electron from the conduction-band bottom, which frees 2.18 eV. The atoms then move, by 0.6 amu^½ Å in mass-weighted distance, and give 0.03 eV to phonons, so the emission peaks at 2.16 eV. They relax too little within the cell for the phonons' energy to be told from noise, but by a classical estimate the band is 0.09 eV wide at half its height at 300 K. The two states' parabolas cross 42.6 eV up, which is the classical barrier to capture without light. Any error in HSE06's gap passes into these energies.", "These further numbers aren't settled. At a charge of 0 the search for a trapped hole found one that is bound by 0.42 eV, but only 19% of it lies on its leading atom. The distortion that traps the hole costs 0.45 eV, so that its light would peak at 1.69 eV.", "The energy at a charge of +1 turns on whether one of its orbitals shifts with a band edge from r²SCAN to HSE06, so neither that nor its levels are settled. Whether a charge more positive than 0 is stable isn't known, since that turns on an energy that this method can't give.", "These numbers aren't settled, and are only for information. With the Fermi level at the valence-band top, the formation energy came out at 0.79 eV at a charge of +1. Counted from the valence-band top, the runs put the level (+1/0) at 0.17 eV.", "With the Fermi level less than 1.21 eV below the conduction-band bottom its energy is below zero, so it would form until it had pushed the Fermi level back.", "The level (0/−1) is probably shallow, since nearly all of its depth is the correction for the cell's size. Each charge's spin was chosen at a k-point that splits degenerate levels, and in PBEsol unless another came close there, so a higher one may be the true one. Only the nearest neighbours are listed, so longer bonds may be left out. HSE06 often makes so wide a gap too narrow, by a few tenths of an eV or, in the widest, by over 2 eV, so levels may lie further from one edge or both than is given, and one just inside the true gap may be missed. The edges' error also passes into the formation energies of charged states, and of those with a shallow or localised carrier."]}, "run_times": {"this_property": ["Our DFT code, r²SCAN single point, 2 runs (8 atoms): 8 s (54 k-points) and 12 s (256 k-points) on 4 vCPUs (AMD EPYC).", "Our DFT code, r²SCAN single point with band energies, 2 runs (8 atoms, 54 k-points): 11 s (bands at 19 k-points) and 13 s (bands at 13 k-points) on 4 vCPUs (AMD EPYC).", "Our DFT code, HSE06 single point with band energies (8 atoms, 54 k-points, bands at 2 k-points): 43 s on 16 vCPUs (AMD EPYC).", "Our DFT code, r²SCAN single point with band energies (8 atoms, 5×5×5 k-mesh, bands at 4 k-points): 6 s on 4 vCPUs (Intel Xeon).", "Our DFT code, r²SCAN DFPT Γ-point phonons, permittivity and Born charges with their ground state (8 atoms, 5×5×5 k-mesh, further k-points of its own for the field's response): 26 s on 16 vCPUs (AMD EPYC).", "pydefect, finite-size charge corrections, 21 runs: 2 to 3 s each on 4 vCPUs (AMD EPYC), summing to 61 s.", "Its runs, timed or not, include those on the perfect crystal, and any on an element, but not those behind its hull of competing phases."]}}